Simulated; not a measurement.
{"formula": "La2C", "space_group": "R-3m", "property": "one free layer's structure and bands, and the energy to peel it off the crystal", "method": {"name": "r²SCAN+rVV10", "program": "dft", "known_error": "In our tests its exfoliation energies lay within the wide scatter of measurements for three crystals and 35% under the one measurement for a fourth, and of gapless layers only graphene has been compared, whose work function it put 0.3 eV too low."}, "notes": ["Those differ slightly, which adds to the error of any difference between the runs, and can by itself fail a check.", "The layer's values leave out spin–orbit coupling.", "The layer was relaxed with about 14 Å of vacuum between its images, keeping its symmetry, and wasn't tested for distortions or unstable vibrations. Its cell is converged to about 0.3% by its stress, with any steps made between relaxations in fixed cells.", "The space group and the ground state are the bulk crystal's, as are the sizes of the errors in the later notes, though their warnings about the method hold for the layer too."], "caution": "Some of these results are doubtful; see the notes after them.", "structure": {"free_layer": {"layer_group_in_its_standard_setting": "p-3m1", "cell": {"a": 3.679, "b": 3.679, "gamma": 120.0}, "columns": ["element", "x", "y", "height_Å"], "atoms": [["La", 0.3333, 0.6667, -1.438], ["La", 0.6667, 0.3333, 1.438], ["C", 0.0, 0.0, 0.0]], "relaxed_in": "r²SCAN+rVV10"}, "bulk_crystal": {"cell": {"a": 3.721, "c": 20.754}, "sites": [["La", "6c", 0, 0, 0.2635], ["C", "3a", 0, 0, 0]], "relaxed_in": "r²SCAN+rVV10", "starting_structure": "a calculated one, made by putting other elements into a structure from the Materials Project or the Crystallography Open Database and relaxing it with the learned potential PET-OMat"}}, "values": {"exfoliation_energy_meV_per_Å2": 71.4, "exfoliation_energy_meV_per_atom": 286, "exfoliation_energy_from_a_better_stacking_meV_per_Å2": 72.1, "layer_band_gap_eV": 0.0, "layer_states_at_fermi_level_per_eV_per_atom": 0.92, "layer_work_function_eV": 3.53, "layer_magnetic_order": "none", "layer_thickness_between_outermost_nuclei_Å": 2.88, "layer_strain_when_freed_percent": -1.1, "layer_spacing_in_the_crystal_Å": 6.92, "shortest_contact_between_layers_Å": 4.56}, "ground_state": {"method": "r²SCAN+rVV10", "program": "dft", "energy_above_hull_meV_per_atom": 0, "magnetic_order": "none"}, "notes_on_the_results": {"notes": ["By an estimate from runs of rigid layers, the crystal would gain 0.6 meV/Å² by sliding its layers to another stacking.", "The shortest contact between the crystal's layers is La–La, which may be partly a chemical bond, unlike those in the van der Waals crystals of our tests."]}, "run_times": {"this_property": ["r²SCAN+rVV10 single point, 4 runs (3 atoms, 2,250 k-points): 11 to 32 s each on 4 vCPUs (AMD EPYC), summing to 82 s.", "r²SCAN+rVV10 single point (3 atoms, 2,250 k-points): 21 s on 16 vCPUs (AMD EPYC).", "r²SCAN+rVV10 single point, 4 runs (3 atoms, 225 k-points, cell with vacuum): from 9 s to 41 s (spin-polarised) on 4 vCPUs (AMD EPYC), summing to 1.7 min.", "r²SCAN+rVV10 relaxation in a fixed cell, 3 runs (3 atoms, 225 k-points, cell with vacuum): from 25 s (3 steps) to 35 s (4 steps) on 4 vCPUs (AMD EPYC), summing to 87 s.", "r²SCAN+rVV10 single point with band energies (3 atoms, 225 k-points, bands at 138 k-points, cell with vacuum): 19 s on 4 vCPUs (AMD EPYC).", "Together these used 25 vCPU-minutes."]}}